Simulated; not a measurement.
{"material": "MgCu₂ on O-terminated diamond(111)", "family": "contacts to diamond", "design": {"semiconductor": "diamond", "face": "(111)", "contact": "MgCu2", "termination": "O"}, "name": "MgCu₂ on O-terminated diamond(111)", "semiconductor": "diamond", "semiconductor_face": "(111)", "contact": "MgCu2", "contact_structure": "relaxed from COD 1524810", "contact_space_group": "Fd-3m", "spin": "none, so any magnetic order is left out", "terminating_element": "O", "segregated_element": null, "method": "Periodic cells of alternating semiconductor and contact, each with two interfaces and its own orientation of the contact, which takes the strain. The learned potential PET-MAD chose each cell's endings and arrangement. Our DFT code then relaxed all but the semiconductor's middle in r²SCAN (PAW, 480 eV). A barrier joins r²SCAN's Fermi level to the bulk's HSE06 band edges through the electrostatic potential in that middle, with spin–orbit coupling in the valence edge. It and the interface energy are means of the cell's two interfaces. The interface energy is against the bulk semiconductor and the strained contact, whose strain energy is the learned potential's, at the chemical potentials given, which are in the middle of any range that is left free, and against the pure element for any added atoms. That with no reservoir has each cell at the potentials that favour it least, of those that the two crystals allow. A relaxation has settled once its forces are under 0.12 eV/Å and the next step promises under 0.03 eV, or once they are under 0.35 eV/Å and two steps have gained under 0.03 eV.", "check_against_measurements": {"summary": "This method failed its comparison with measurements on such contacts. Against published hole barriers of 38 contacts on bare or terminated diamond, it was 0.62 eV off (root mean square), and 0.31 eV too high on average. The difference between two contacts or terminations was 0.66 eV off, which ties with the 0.67 eV of predicting none. Compounds and interface energies are unchecked. That comparison came before terminated faces were made to keep their order, and a rerun of most of those cases was no better. The calculated gap is 5.30 eV, against a measured 5.47 (as quoted by Baumann and Nemanich, Journal of Applied Physics 83, 2072, 1998). So these values are this method's, and aren't known to be a real contact's.", "properties": {}}, "notes": ["the interface energy includes the added atoms' binding, against their own gas or crystal, so it can be negative", "every interface is clean and at 0 K; the search lets the outer 3 to 4 Å of each crystal mix, which for a reactive metal can take up most or all of the contact, as that may be only 11 Å thick", "the search is short and can miss the lowest arrangement, and the barriers have no image lowering or band bending", "the k-mesh is shifted to leave out the zone's centre, so states at a band's very edge aren't sampled; a negative barrier means that the Fermi level lies in the band, and its size is rough", "VASP supplied the band edges' small steps from the k-mesh to the true extrema, and the spin–orbit shift", "each face has one terminating atom for each of its outer atoms, and the search favoured arrangements that keep that layer on it under the contact"], "electron_barrier_eV": 4.52, "hole_barrier_eV": 0.78, "hse06_band_gap_eV": 5.3, "interface_energy_J_per_m2": -3.64, "interface_energy_with_no_reservoir_J_per_m2": -3.54, "values_are": "means over the cells", "cells_without_a_result": 0, "barrier_standard_error_eV": 0.37, "barrier_standard_error_is": "from the 0.52 eV by which such a contact's cells usually scatter", "chemical_potentials_against_the_elements_eV": {"C": 0.0, "Mg": -0.19, "Cu": -0.1}, "cells": [{"contact_face": "(111)", "contact_strains_percent": [2.4, 2.4], "area_angstrom2": 22.0, "formula": "C80Cu13Mg8O8", "electron_barrier_eV": 4.53, "hole_barrier_eV": 0.77, "interface_energy_J_per_m2": -3.66, "k_mesh": [6, 6, 1], "largest_force_eV_per_angstrom": 0.235, "relaxation_settled": true, "thickest_mixed_layer_angstrom": 0.0, "contact_atoms": 21, "contact_atoms_over_3.6_angstrom_from_the_semiconductors": 15, "structure_from_the_learned_potential": {"lattice_angstrom": [[5.035, 0.0, 0.0], [-2.518, 4.361, 0.0], [1.211, 2.133, 36.886]], "species": ["Cu", "Cu", "Cu", "Cu", "Mg", "Mg", "O", "O", "O", "O", "C", "C", "C", "C", "C", "C", "C", "C", "C", "C", "C", "C", "C", "C", "C", "C", "C", "C", "C", "C", "C", "C", "C", "C", "C", "C", "C", "C", "C", "C", "C", "C", "C", "C", "C", "C", "C", "C", "C", "C", "C", "C", "C", "C", "C", "C", "C", "C", "C", "C", "C", "C", "C", "C", "C", "C", "C", "C", "C", "C", "C", "C", "C", "C", "C", "C", "C", "C", "C", "C", "C", "C", "C", "C", "C", "C", "C", "C", "C", "C", "O", "O", "O", "O", "Mg", "Mg", "Cu", "Cu", "Cu", "Cu", "Mg", "Cu", "Mg", "Cu", "Cu", "Cu", "Mg", "Cu", "Mg"], "cartesian_positions_angstrom": [[1.28, 2.173, -14.553], [-1.203, 2.161, -14.515], [0.049, 4.33, -14.515], [0.072, 2.869, -12.569], [4.923, 0.064, -12.524], [2.486, 1.469, -12.263], [2.337, 3.0, -11.226], [1.092, 0.826, -11.223], [3.666, 0.785, -11.067], [-0.346, 3.11, -10.782], [1.908, 3.274, -9.984], [0.646, 1.08, -9.986], [4.267, 0.452, -9.925], [0.457, 2.647, -9.863], [1.219, 0.753, -8.548], [2.477, 2.938, -8.54], [3.796, 0.716, -8.469], [0.034, 2.888, -8.423], [-1.265, 3.645, -8.066], [2.504, 1.466, -8.073], [-0.004, 1.448, -7.888], [1.257, 3.64, -7.886], [2.515, 1.456, -6.455], [-1.266, 3.643, -6.454], [0.001, 1.448, -6.389], [1.261, 3.635, -6.39], [-1.266, 2.188, -5.928], [2.513, 0.004, -5.919], [1.266, 2.175, -5.902], [-2.515, 4.353, -5.891], [3.776, 2.186, -4.375], [2.513, 0.003, -4.367], [1.266, 2.173, -4.367], [-2.512, 4.355, -4.362], [1.26, 0.726, -3.846], [0.001, 2.909, -3.866], [3.775, 0.732, -3.861], [2.519, 2.902, -3.85], [1.259, 0.727, -2.313], [0.0, 2.907, -2.313], [3.777, 0.727, -2.313], [2.518, 2.907, -2.313], [2.518, 1.454, -1.799], [1.259, 3.634, -1.799], [0.0, 1.454, -1.799], [-1.259, 3.634, -1.799], [2.518, 1.454, -0.257], [1.259, 3.634, -0.257], [0.0, 1.454, -0.257], [-1.259, 3.634, -0.257], [-1.259, 2.18, 0.257], [-2.518, 4.361, 0.257], [1.259, 2.18, 0.257], [0.0, 4.361, 0.257], [-1.259, 2.18, 1.799], [-2.518, 4.361, 1.799], [1.259, 2.18, 1.799], [0.0, 4.361, 1.799], [0.0, 2.907, 2.313], [1.259, 0.727, 2.313], [2.518, 2.907, 2.313], [3.777, 0.727, 2.313], [0.004, 2.896, 3.844], [1.262, 0.726, 3.863], [2.519, 2.902, 3.842], [3.779, 0.727, 3.86], [-1.255, 3.619, 4.353], [1.258, 3.623, 4.357], [0.002, 1.458, 4.374], [2.519, 1.461, 4.373], [-1.25, 3.624, 5.888], [1.263, 3.625, 5.893], [0.005, 1.461, 5.922], [2.525, 1.464, 5.926], [-2.506, 4.352, 6.379], [0.001, 4.354, 6.386], [-1.249, 2.188, 6.453], [1.261, 2.185, 6.453], [0.013, -0.017, 7.88], [2.519, -0.002, 7.886], [-1.244, 2.185, 8.064], [1.266, 2.193, 8.068], [3.788, 0.681, 8.416], [1.261, 0.699, 8.466], [0.009, 2.947, 8.537], [2.529, 2.934, 8.544], [3.791, 0.192, 9.856], [1.267, 0.149, 9.921], [0.007, 3.61, 9.98], [2.532, 3.605, 9.983], [3.79, 1.114, 10.776], [1.268, 0.831, 11.064], [0.015, 3.09, 11.215], [2.522, 3.089, 11.219], [1.267, 2.198, 12.253], [-1.249, 3.74, 12.52], [3.782, 0.622, 12.56], [-0.0, 1.383, 14.502], [2.532, 1.381, 14.503], [1.267, 3.598, 14.542], [-1.253, 3.565, 15.869], [1.263, 2.109, 16.46], [3.781, 0.664, 16.961], [1.262, 0.657, 18.437], [2.521, 2.84, 18.436], [0.004, 2.838, 18.436], [3.774, 0.66, 19.914], [-1.256, 3.563, 20.413], [1.261, 2.109, 21.006]]}, "structure_relaxed_in_r2scan": {"lattice_angstrom": [[5.035, 0.0, 0.0], [-2.518, 4.361, 0.0], [1.219, 2.137, 36.99]], "species": ["Cu", "Cu", "Cu", "Cu", "Mg", "Mg", "O", "O", "O", "O", "C", "C", "C", "C", "C", "C", "C", "C", "C", "C", "C", "C", "C", "C", "C", "C", "C", "C", "C", "C", "C", "C", "C", "C", "C", "C", "C", "C", "C", "C", "C", "C", "C", "C", "C", "C", "C", "C", "C", "C", "C", "C", "C", "C", "C", "C", "C", "C", "C", "C", "C", "C", "C", "C", "C", "C", "C", "C", "C", "C", "C", "C", "C", "C", "C", "C", "C", "C", "C", "C", "C", "C", "C", "C", "C", "C", "C", "C", "C", "C", "O", "O", "O", "O", "Mg", "Mg", "Cu", "Cu", "Cu", "Cu", "Mg", "Cu", "Mg", "Cu", "Cu", "Cu", "Mg", "Cu", "Mg"], "cartesian_positions_angstrom": [[1.282, 2.171, -14.592], [-1.208, 2.159, -14.568], [0.047, 4.333, -14.569], [0.059, 2.877, -12.647], [4.948, 0.052, -12.558], [2.508, 1.461, -12.294], [2.378, 2.983, -11.2], [1.124, 0.813, -11.2], [3.684, 0.783, -11.058], [-0.296, 3.077, -10.837], [1.956, 3.245, -9.981], [0.684, 1.044, -9.982], [4.252, 0.451, -9.922], [0.432, 2.656, -9.875], [1.235, 0.739, -8.536], [2.488, 2.919, -8.533], [3.79, 0.712, -8.466], [0.03, 2.888, -8.432], [-1.263, 3.631, -8.056], [2.51, 1.455, -8.062], [-0.001, 1.444, -7.892], [1.263, 3.634, -7.881], [2.521, 1.453, -6.458], [-1.259, 3.633, -6.453], [0.006, 1.45, -6.397], [1.265, 3.633, -6.387], [-1.26, 2.18, -5.92], [2.514, 0.004, -5.919], [1.27, 2.173, -5.903], [-2.508, 4.359, -5.897], [3.772, 2.184, -4.37], [2.514, 0.002, -4.369], [1.264, 2.177, -4.367], [-2.509, 4.356, -4.363], [1.26, 0.728, -3.849], [0.002, 2.906, -3.859], [3.78, 0.726, -3.86], [2.517, 2.905, -3.849], [1.259, 0.727, -2.313], [0.0, 2.907, -2.313], [3.777, 0.727, -2.313], [2.518, 2.907, -2.313], [2.518, 1.454, -1.799], [1.259, 3.634, -1.799], [0.0, 1.454, -1.799], [-1.259, 3.634, -1.799], [2.518, 1.454, -0.257], [1.259, 3.634, -0.257], [0.0, 1.454, -0.257], [-1.259, 3.634, -0.257], [-1.259, 2.18, 0.257], [-2.518, 4.361, 0.257], [1.259, 2.18, 0.257], [0.0, 4.361, 0.257], [-1.259, 2.18, 1.799], [-2.518, 4.361, 1.799], [1.259, 2.18, 1.799], [0.0, 4.361, 1.799], [0.0, 2.907, 2.313], [1.259, 0.727, 2.313], [2.518, 2.907, 2.313], [3.777, 0.727, 2.313], [0.003, 2.914, 3.85], [1.26, 0.735, 3.859], [2.518, 2.907, 3.849], [3.778, 0.733, 3.86], [-1.26, 3.633, 4.356], [1.263, 3.634, 4.362], [0.001, 1.466, 4.372], [2.52, 1.462, 4.377], [-1.259, 3.636, 5.889], [1.256, 3.633, 5.898], [0.003, 1.465, 5.922], [2.518, 1.464, 5.927], [-2.517, 4.361, 6.389], [-0.004, 4.361, 6.394], [-1.256, 2.194, 6.449], [1.261, 2.191, 6.457], [0.002, 0.005, 7.884], [2.511, 0.008, 7.888], [-1.263, 2.191, 8.052], [1.255, 2.196, 8.063], [3.776, 0.701, 8.43], [1.254, 0.714, 8.465], [-0.004, 2.946, 8.533], [2.514, 2.946, 8.534], [3.774, 0.227, 9.869], [1.258, 0.176, 9.916], [-0.01, 3.564, 9.986], [2.523, 3.568, 9.986], [3.771, 1.066, 10.834], [1.258, 0.836, 11.051], [0.004, 3.07, 11.206], [2.511, 3.072, 11.206], [1.259, 2.19, 12.286], [-1.258, 3.736, 12.553], [3.776, 0.656, 12.64], [-0.008, 1.397, 14.561], [2.519, 1.396, 14.562], [1.255, 3.607, 14.587], [-1.258, 3.575, 15.907], [1.256, 2.125, 16.525], [3.774, 0.675, 17.011], [1.26, 0.668, 18.489], [2.518, 2.848, 18.491], [0.001, 2.848, 18.495], [3.776, 0.667, 19.975], [-1.259, 3.574, 20.457], [1.262, 2.117, 21.081]]}}, {"contact_face": "(111)", "contact_strains_percent": [2.4, 2.4], "area_angstrom2": 22.0, "formula": "C72Cu13Mg8O8", "electron_barrier_eV": 4.52, "hole_barrier_eV": 0.78, "interface_energy_J_per_m2": -3.62, "rough_electron_barriers_at_the_semiconductors_upper_and_lower_faces_from_the_field_in_its_middle_eV": [4.46, 4.58], "k_mesh": [6, 6, 1], "largest_force_eV_per_angstrom": 0.348, "relaxation_settled": true, "thickest_mixed_layer_angstrom": 0.0, "contact_atoms": 21, "contact_atoms_over_3.6_angstrom_from_the_semiconductors": 15, "structure_from_the_learned_potential": {"lattice_angstrom": [[5.035, 0.0, 0.0], [-2.518, 4.361, 0.0], [-2.45, 1.483, 34.863]], "species": ["Cu", "Cu", "Cu", "Cu", "Mg", "Mg", "O", "O", "O", "O", "C", "C", "C", "C", "C", "C", "C", "C", "C", "C", "C", "C", "C", "C", "C", "C", "C", "C", "C", "C", "C", "C", "C", "C", "C", "C", "C", "C", "C", "C", "C", "C", "C", "C", "C", "C", "C", "C", "C", "C", "C", "C", "C", "C", "C", "C", "C", "C", "C", "C", "C", "C", "C", "C", "C", "C", "C", "C", "C", "C", "C", "C", "C", "C", "C", "C", "C", "C", "C", "C", "C", "C", "O", "O", "O", "O", "Mg", "Mg", "Cu", "Cu", "Cu", "Cu", "Mg", "Cu", "Mg", "Cu", "Cu", "Cu", "Mg", "Cu", "Mg"], "cartesian_positions_angstrom": [[3.732, 2.212, -12.513], [4.964, 0.054, -12.474], [1.182, 2.224, -12.475], [-0.105, 1.519, -10.537], [0.08, 4.318, -10.462], [2.533, 2.902, -10.217], [2.677, 1.384, -9.16], [-1.118, 3.537, -9.161], [1.348, 3.588, -9.032], [0.312, 1.26, -8.76], [3.121, 1.105, -7.922], [-0.654, 3.284, -7.922], [0.766, 3.922, -7.882], [-0.46, 1.716, -7.826], [2.543, 1.435, -6.445], [-1.227, 3.616, -6.44], [1.229, 3.656, -6.438], [-0.038, 1.479, -6.398], [1.255, 2.186, -5.984], [2.515, 4.362, -5.981], [2.508, 0.004, -5.854], [3.763, 2.183, -5.84], [1.255, 2.179, -4.391], [-0.003, -0.002, -4.388], [2.512, 0.001, -4.348], [3.762, 2.183, -4.346], [1.249, 0.73, -3.861], [-0.007, 2.905, -3.853], [3.774, 0.729, -3.849], [2.509, 2.91, -3.856], [1.259, 0.727, -2.313], [0.0, 2.907, -2.313], [3.777, 0.727, -2.313], [2.518, 2.907, -2.313], [2.518, 1.454, -1.799], [1.259, 3.634, -1.799], [0.0, 1.454, -1.799], [-1.259, 3.634, -1.799], [2.518, 1.454, -0.257], [1.259, 3.634, -0.257], [0.0, 1.454, -0.257], [-1.259, 3.634, -0.257], [-1.259, 2.18, 0.257], [-2.518, 4.361, 0.257], [1.259, 2.18, 0.257], [0.0, 4.361, 0.257], [-1.259, 2.18, 1.799], [-2.518, 4.361, 1.799], [1.259, 2.18, 1.799], [0.0, 4.361, 1.799], [0.0, 2.907, 2.313], [1.259, 0.727, 2.313], [2.518, 2.907, 2.313], [3.777, 0.727, 2.313], [-0.004, 2.905, 3.851], [1.255, 0.727, 3.856], [2.516, 2.904, 3.853], [3.773, 0.724, 3.857], [1.255, 3.626, 4.363], [-0.004, 1.456, 4.37], [-1.262, 3.63, 4.364], [2.514, 1.454, 4.373], [1.256, 3.632, 5.9], [-1.262, 3.629, 5.902], [-0.002, 1.458, 5.908], [2.514, 1.455, 5.917], [5.033, 0.008, 6.392], [2.514, 0.0, 6.402], [3.776, 2.172, 6.442], [1.254, 2.175, 6.442], [-0.002, 0.009, 7.89], [-0.003, 4.357, 7.909], [-1.258, 2.177, 8.037], [1.258, 2.175, 8.039], [2.518, 2.948, 8.445], [3.773, 0.687, 8.5], [0.001, 2.93, 8.497], [1.258, 0.685, 8.496], [2.518, 3.435, 9.874], [0.0, 3.474, 9.94], [3.774, 0.028, 9.978], [1.262, 0.028, 9.975], [2.516, 2.532, 10.808], [-0.001, 2.803, 11.087], [3.787, 0.547, 11.215], [1.246, 0.543, 11.215], [-0.0, 1.428, 12.263], [-0.0, 4.265, 12.522], [2.518, 3.02, 12.586], [1.267, 2.262, 14.52], [-1.263, 2.262, 14.521], [0.002, 0.048, 14.559], [2.519, 0.076, 15.884], [-0.001, 1.535, 16.48], [2.518, 2.977, 16.978], [3.777, 0.804, 18.455], [1.257, 0.805, 18.454], [-0.0, 2.987, 18.454], [2.522, 2.979, 19.93], [2.512, 0.08, 20.43], [-0.003, 1.529, 21.026]]}, "structure_relaxed_in_r2scan": {"lattice_angstrom": [[5.035, 0.0, 0.0], [-2.518, 4.361, 0.0], [-2.456, 1.491, 34.962]], "species": ["Cu", "Cu", "Cu", "Cu", "Mg", "Mg", "O", "O", "O", "O", "C", "C", "C", "C", "C", "C", "C", "C", "C", "C", "C", "C", "C", "C", "C", "C", "C", "C", "C", "C", "C", "C", "C", "C", "C", "C", "C", "C", "C", "C", "C", "C", "C", "C", "C", "C", "C", "C", "C", "C", "C", "C", "C", "C", "C", "C", "C", "C", "C", "C", "C", "C", "C", "C", "C", "C", "C", "C", "C", "C", "C", "C", "C", "C", "C", "C", "C", "C", "C", "C", "C", "C", "O", "O", "O", "O", "Mg", "Mg", "Cu", "Cu", "Cu", "Cu", "Mg", "Cu", "Mg", "Cu", "Cu", "Cu", "Mg", "Cu", "Mg"], "cartesian_positions_angstrom": [[3.725, 2.212, -12.55], [4.965, 0.046, -12.526], [1.185, 2.221, -12.526], [-0.088, 1.505, -10.618], [0.048, 4.334, -10.489], [2.516, 2.908, -10.236], [2.623, 1.4, -9.116], [-1.158, 3.568, -9.118], [1.313, 3.602, -9.036], [0.266, 1.303, -8.816], [3.069, 1.123, -7.909], [-0.699, 3.322, -7.91], [0.772, 3.914, -7.884], [-0.44, 1.711, -7.838], [2.542, 1.442, -6.44], [-1.239, 3.619, -6.439], [1.236, 3.646, -6.445], [-0.032, 1.466, -6.41], [1.257, 2.181, -5.989], [2.515, 4.356, -5.978], [2.511, 0.003, -5.851], [3.769, 2.184, -5.839], [1.266, 2.18, -4.398], [0.007, -0.008, -4.387], [2.517, -0.001, -4.345], [3.775, 2.183, -4.342], [1.258, 0.731, -3.862], [0.008, 2.903, -3.85], [3.782, 0.723, -3.851], [2.516, 2.903, -3.856], [1.259, 0.727, -2.313], [0.0, 2.907, -2.313], [3.777, 0.727, -2.313], [2.518, 2.907, -2.313], [2.518, 1.454, -1.799], [1.259, 3.634, -1.799], [0.0, 1.454, -1.799], [-1.259, 3.634, -1.799], [2.518, 1.454, -0.257], [1.259, 3.634, -0.257], [0.0, 1.454, -0.257], [-1.259, 3.634, -0.257], [-1.259, 2.18, 0.257], [-2.518, 4.361, 0.257], [1.259, 2.18, 0.257], [0.0, 4.361, 0.257], [-1.259, 2.18, 1.799], [-2.518, 4.361, 1.799], [1.259, 2.18, 1.799], [0.0, 4.361, 1.799], [0.0, 2.907, 2.313], [1.259, 0.727, 2.313], [2.518, 2.907, 2.313], [3.777, 0.727, 2.313], [-0.002, 2.908, 3.851], [1.257, 0.73, 3.859], [2.518, 2.906, 3.852], [3.775, 0.732, 3.857], [1.259, 3.632, 4.36], [-0.002, 1.461, 4.374], [-1.26, 3.632, 4.368], [2.516, 1.458, 4.377], [1.258, 3.63, 5.899], [-1.258, 3.629, 5.907], [0.003, 1.462, 5.917], [2.513, 1.456, 5.925], [5.034, 0.007, 6.392], [2.519, -0.002, 6.405], [3.777, 2.175, 6.447], [1.257, 2.183, 6.453], [0.001, 0.009, 7.89], [-0.002, 4.363, 7.912], [-1.26, 2.175, 8.037], [1.256, 2.176, 8.042], [2.517, 2.942, 8.462], [3.779, 0.696, 8.497], [-0.004, 2.926, 8.5], [1.256, 0.697, 8.502], [2.517, 3.411, 9.892], [-0.0, 3.462, 9.937], [3.771, 0.076, 9.967], [1.267, 0.077, 9.969], [2.519, 2.597, 10.871], [-0.001, 2.835, 11.087], [3.783, 0.595, 11.18], [1.252, 0.598, 11.179], [-0.002, 1.45, 12.287], [-0.002, 4.298, 12.541], [2.517, 3.002, 12.67], [1.265, 2.255, 14.578], [-1.26, 2.256, 14.578], [0.003, 0.051, 14.603], [2.516, 0.076, 15.918], [0.0, 1.529, 16.542], [2.518, 2.978, 17.025], [3.774, 0.804, 18.506], [1.255, 0.804, 18.509], [-0.003, 2.984, 18.505], [2.515, 2.983, 19.99], [2.514, 0.076, 20.47], [-0.006, 1.532, 21.1]]}}], "notes_on_the_results": {"notes": ["the search could add or remove atoms at the chemical potentials given, as if from a reservoir, and the interface energy includes what that gained; had the two crystals been their only source, with pure elements left over, the same cells would give −3.54 J/m², or less if those elements reacted in turn"]}, "run_times": ["structure search with the learned potential PET-MAD, 2 runs (101 to 109 atoms): 803 to 810 s each on 16 vCPUs (AMD EPYC).", "r²SCAN relaxation in our DFT code, 2 runs (101 to 109 atoms): 454 to 757 s each on 16 vCPUs (Intel Xeon).", "r²SCAN single point in our DFT code, 2 runs (101 to 109 atoms): 278 to 291 s each on 16 vCPUs (Intel Xeon)."]}